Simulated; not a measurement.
{"material": "amorphous Ge₄₄Te₃₂Se₂₄", "family": "selector and phase-change alloys", "design": {"base": "Ge", "second": "Se", "second_percent": 24, "third": "Te", "third_percent": 32, "fourth": null, "fourth_percent": 0}, "nominal_atomic_percent": {"Ge": 44.0, "Se": 24.0, "Te": 32.0}, "method": "One cell of this glass, which learned potentials quenched from the melt and DFT then relaxed. One cell's values scatter about the glass's. The melts were cooled under a load, which was chosen to bring six trial glasses near their measured densities. So fast a quench leaves more disorder than a real glass has, and the composition may really crystallise or unmix. VASP then calculated the cells in r²SCAN+rVV10 at one k-point, without spin. A cell counts as relaxed if no force is over 0.15 eV/Å. A learned potential proposes how the ions follow a strain or a field, and directions in which it slides are pinned. That can leave one cell's modulus a fifth too high. The moduli are Voigt's averages, an upper bound. Neighbours are counted within 0.4 Å of the sum of their covalent radii but not across four-membered rings, and their means are over the atoms. The mean bond length averages each kind of bond's median. The formation energy is from the elements' crystals and molecules, whose runs had their own cutoff and k-meshes, with no correction. The electrons' responses are plain r²SCAN's. The spectrum is of independent electrons on a finer mesh, with the empty bands raised by HSE06's shift. Tauc's line is fitted where α is 100,000 to 400,000 per cm. The index is at 1550 nm, from that spectrum alone. The index leaves out the defects' absorption, below the Tauc gap or under 0.25 eV in r²SCAN. A nearly gapless cell's index can be a fifth from the others'.", "check_against_measurements": {"summary": "Against measurements on chalcogenide films and glasses, this method's mean error, and its root-mean-square error in a change, were: density 3% low and 4% (32 cases, and 1 with no value); Young's modulus 14% low and 20% (32 cases); index 7% high and 11% (18 cases); dielectric constant κ 4% high and 24% (8 cases, and 2 with no value); Tauc gap 22% low and 29% (27 cases). Over amorphous materials of all sorts, they were 1% high and 2% for 50 bond lengths, and 1% high and 13% for 53 coordination numbers. Between like materials the Tauc gap did no better than predicting no change. There were too few cases to judge dielectric constant κ. No formation energy or thermal conductivity was compared.", "properties": {"density": {"bar": "met", "least_change_taken_as_resolved": "10%"}, "Young's modulus": {"bar": "missed, with an error in a change of 20%, against a bar of 13% and 44% for predicting no change", "least_change_taken_as_resolved": "22%"}, "refractive index": {"bar": "missed, with an error in a change of 11%, against a bar of 3.5% and 22% for predicting no change", "least_change_taken_as_resolved": "13%"}, "mean bond length": {"bar": "missed, with an error in a change of 2.7% among films, against a bar of 2% and 22% for predicting no change", "least_change_taken_as_resolved": "4%"}, "mean coordination number": {"bar": "missed, with an error in a change of 13% (15% among films), against a bar of 10% and 69% for predicting no change", "least_change_taken_as_resolved": "17%"}}, "failed": {"Tauc gap, between like materials": "an error in a change of 29%, against a bar of 9% and 24% for predicting no change"}}, "atoms_in_the_cell": {"Ge": 44, "Se": 24, "Te": 32}, "density_g_per_cm3": 5.178, "youngs_modulus_gpa": 25.962, "mean_coordination": 2.82, "mean_bond_length_angstrom": 2.602, "formation_energy_ev_per_atom": -0.031, "static_dielectric_constant": 31.118, "refractive_index": 4.168, "tauc_gap_ev": 0.586, "bulk_modulus_gpa": 20.776, "shear_modulus_gpa": 10.049, "electronic_dielectric_constant": 13.611, "hse06_gap_between_levels_at_gamma_ev": 0.809, "failures": [], "structure_from_the_learned_potential": {"cubic_cell_side_angstrom": 14.267, "positions_angstrom": {"Ge": [[6.801, 10.276, 11.717], [5.49, 8.424, 5.461], [2.058, 8.565, 5.097], [6.961, 13.403, 0.534], [5.565, 13.988, 11.177], [1.148, 7.378, 9.332], [12.131, 14.072, 8.642], [1.044, 12.694, 7.9], [2.488, 5.596, 13.576], [4.125, 1.583, 13.926], [8.444, 6.66, 7.169], [3.165, 2.822, 10.376], [9.915, 9.785, 0.746], [1.359, 0.665, 2.755], [3.179, 10.605, 10.847], [8.985, 7.602, 12.224], [9.448, 6.027, 5.024], [10.639, 12.112, 3.938], [9.797, 12.023, 10.77], [1.306, 2.185, 8.462], [3.808, 8.86, 0.663], [7.667, 0.728, 4.214], [0.154, 3.341, 0.166], [14.239, 9.046, 13.262], [13.115, 9.576, 3.613], [10.558, 2.528, 5.536], [2.24, 12.338, 0.326], [4.189, 14.049, 7.474], [7.137, 3.083, 12.488], [9.563, 5.493, 11.037], [14.2, 2.324, 12.131], [10.249, 8.051, 3.836], [5.618, 5.984, 5.032], [3.64, 11.738, 4.283], [11.566, 0.369, 6.309], [3.579, 4.459, 4.958], [10.734, 2.918, 13.969], [1.375, 7.029, 2.607], [11.814, 0.307, 1.786], [4.959, 7.205, 11.063], [8.476, 0.424, 8.356], [13.581, 10.276, 10.222], [6.819, 2.694, 6.077], [0.727, 5.034, 6.412]], "Se": [[3.679, 8.461, 6.942], [11.461, 4.722, 5.148], [0.002, 0.197, 9.574], [2.909, 4.514, 7.287], [7.683, 4.177, 10.434], [1.385, 9.932, 9.011], [1.28, 4.67, 4.049], [3.629, 6.581, 1.717], [12.241, 7.417, 2.754], [10.791, 7.973, 13.738], [14.015, 11.333, 12.275], [4.86, 3.693, 12.765], [1.605, 11.065, 5.25], [3.402, 13.303, 2.394], [9.669, 1.902, 3.426], [8.506, 8.85, 2.416], [9.049, 2.868, 7.332], [5.104, 9.396, 9.856], [9.542, 13.377, 6.413], [3.186, 12.859, 9.281], [10.598, 0.586, 13.857], [11.066, 9.84, 5.221], [7.575, 0.765, 12.277], [13.654, 3.373, 7.457]], "Te": [[14.214, 7.503, 6.71], [1.386, 9.94, 1.401], [7.682, 9.137, 6.68], [10.482, 6.231, 8.702], [11.954, 11.166, 1.629], [4.919, 12.022, 13.241], [6.586, 7.754, 13.297], [5.569, 12.689, 5.789], [7.557, 4.865, 3.663], [7.25, 12.347, 9.699], [8.774, 11.65, 13.556], [11.863, 11.418, 8.551], [6.193, 5.365, 7.536], [11.664, 4.183, 11.869], [14.262, 14.098, 0.571], [8.929, 9.224, 10.241], [2.248, 0.874, 12.063], [13.114, 13.376, 4.736], [7.807, 12.561, 3.056], [1.157, 4.533, 11.089], [13.094, 7.767, 10.684], [2.6, 8.087, 12.362], [6.096, 2.054, 2.32], [4.256, 1.97, 4.392], [10.409, 0.664, 10.31], [1.954, 0.607, 6.337], [5.651, 1.685, 8.45], [8.477, 4.116, 0.206], [2.45, 2.903, 1.394], [12.377, 3.129, 1.828], [0.002, 6.003, 0.26], [5.012, 9.773, 3.252]]}}, "structure_relaxed_by_dft": {"cubic_cell_side_angstrom": 14.329, "positions_angstrom": {"Ge": [[6.709, 10.26, 11.777], [5.473, 8.479, 5.452], [2.068, 8.545, 5.137], [7.261, 13.668, 0.948], [5.565, 14.123, 11.648], [1.137, 7.399, 9.466], [12.132, 14.077, 8.616], [1.044, 12.818, 8.142], [2.528, 5.492, 13.612], [4.17, 1.746, 13.977], [8.516, 6.653, 7.134], [3.178, 2.888, 10.401], [10.066, 9.801, 0.632], [1.178, 0.723, 2.857], [3.078, 10.653, 10.946], [8.96, 7.574, 12.21], [9.444, 6.017, 4.954], [10.812, 12.177, 3.931], [9.825, 12.083, 10.918], [1.278, 2.157, 8.536], [3.911, 8.827, 0.367], [7.656, 0.631, 4.35], [0.134, 3.358, 0.22], [13.804, 9.615, 13.762], [13.298, 9.345, 3.498], [10.586, 2.479, 5.532], [2.497, 12.637, 0.313], [4.2, 14.052, 7.623], [7.19, 3.238, 12.47], [9.683, 5.523, 11.005], [14.2, 2.32, 12.257], [10.292, 8.048, 3.759], [5.597, 6.055, 5.035], [3.537, 11.762, 4.427], [11.781, 0.384, 6.237], [3.622, 4.477, 5.041], [10.787, 2.932, 13.888], [1.4, 7.187, 2.438], [11.797, 0.375, 1.755], [5.022, 7.178, 10.968], [8.4, 0.24, 8.139], [13.603, 10.324, 10.342], [6.833, 2.703, 6.088], [0.762, 5.063, 6.494]], "Se": [[3.701, 8.462, 6.989], [11.461, 4.673, 5.072], [14.195, 0.313, 9.706], [2.924, 4.541, 7.378], [7.831, 4.165, 10.359], [1.393, 9.985, 9.156], [1.371, 4.82, 4.137], [3.658, 6.635, 1.609], [12.212, 7.276, 2.624], [10.788, 7.904, 13.724], [13.904, 11.638, 12.282], [4.905, 3.831, 12.741], [1.527, 11.019, 5.39], [3.257, 13.443, 2.624], [9.583, 1.863, 3.478], [8.608, 9.03, 2.362], [9.081, 2.749, 7.354], [5.03, 9.492, 9.904], [9.799, 13.321, 6.15], [3.189, 13.016, 9.542], [10.711, 0.601, 13.817], [11.293, 9.803, 5.102], [7.639, 0.93, 12.403], [13.73, 3.371, 7.46]], "Te": [[14.26, 7.504, 6.821], [1.595, 10.115, 1.199], [7.786, 9.128, 6.489], [10.586, 6.43, 8.692], [12.251, 11.019, 1.441], [5.234, 12.379, 13.904], [6.601, 7.564, 13.289], [5.515, 12.563, 5.97], [7.471, 4.98, 3.581], [7.18, 12.464, 10.071], [8.91, 11.723, 13.651], [11.988, 11.367, 8.516], [6.25, 5.426, 7.532], [11.776, 4.063, 11.74], [14.265, 14.213, 0.62], [8.77, 9.273, 10.275], [2.237, 0.975, 12.161], [13.368, 13.356, 4.734], [7.753, 12.473, 3.285], [1.134, 4.536, 11.116], [13.213, 7.813, 10.914], [2.741, 7.907, 12.333], [6.188, 1.701, 2.219], [4.272, 2.02, 4.353], [10.261, 0.58, 10.196], [1.974, 0.505, 6.416], [5.754, 1.642, 8.476], [8.611, 4.289, 0.052], [2.452, 2.934, 1.475], [12.293, 3.205, 1.776], [0.032, 6.046, 0.146], [4.817, 9.789, 3.28]]}}, "run_times": ["melt and quench on a learned NEP in LAMMPS, and an anneal on PET-MAD-S 1.6, 6 runs (100 atoms): 733 to 1,228 s each on 4 vCPUs (AMD EPYC, Intel Xeon).", "r²SCAN+rVV10 relaxation in VASP, 6 runs (100 atoms): 420 to 1,718 s each on 16 vCPUs (AMD EPYC, Intel Xeon).", "r²SCAN response to a field in VASP, 3 runs (100 atoms): 1,274 to 1,942 s each on 16 vCPUs (AMD EPYC, Intel Xeon).", "r²SCAN+rVV10 force constants in VASP, 3 runs (100 atoms): 475 to 529 s each on 16 vCPUs (AMD EPYC, Intel Xeon).", "r²SCAN+rVV10 elastic constants in VASP, 6 runs (100 atoms): 936 to 1,248 s each on 16 vCPUs (AMD EPYC).", "HSE06 levels in VASP, 4 runs (100 atoms): 232 to 259 s each on 16 vCPUs (AMD EPYC).", "r²SCAN optical spectrum in VASP, 4 runs (100 atoms): 631 to 716 s each on 16 vCPUs (AMD EPYC).", "r²SCAN response to a field in VASP, with no result: 95 s on 16 vCPUs (AMD EPYC)."]}